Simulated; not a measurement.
{"material": "amorphous La₃₀Si₂₈Al₂₇Mg₁₅ oxide", "family": "silicate glasses and oxynitrides", "design": {"base": "Al", "second": "Si", "second_percent": 28, "third": "Mg", "third_percent": 15, "fourth": "La", "fourth_percent": 30, "nitrogen": 0}, "nominal_atomic_percent": {"Al": 10.53, "La": 11.7, "Mg": 5.85, "O": 61.01, "Si": 10.92}, "method": "One cell of this glass, which learned potentials quenched from the melt and DFT then relaxed. One cell's values scatter about the glass's. Springs kept the hot anions from pairing. So fast a quench leaves more disorder than a real glass has, and the composition may really crystallise or unmix. VASP then calculated the cells in r²SCAN+rVV10 at one k-point, without spin. A cell counts as relaxed if no force is over 0.15 eV/Å. A learned potential proposes how the ions follow a strain or a field, and directions in which it slides are pinned. That can leave one cell's modulus a fifth too high. The moduli are Voigt's averages, an upper bound. Neighbours are counted within 1.32 times the cation's usual distance to its three nearest anions, and their means are over the cations. The mean bond length averages each kind of bond's median. The formation energy is from the elements' crystals and molecules, whose runs had their own cutoff and k-meshes, with no correction. The electrons' responses are plain r²SCAN's. The spectrum is of independent electrons on a finer mesh, with the empty bands raised by HSE06's shift. Tauc's line is fitted where α is 30,000 to 200,000 per cm, and no gap is given where it ends well below the cells' lowest transitions. The index is at 633 nm, from ε∞ in a finite field, with that spectrum's dispersion.", "check_against_measurements": {"summary": "Against measurements on dense films and bulk glasses of oxides and oxynitrides, this method's mean error, and its root-mean-square error in a change, were: density 1% low and 5% (45 cases); Young's modulus 18% low and 21% (29 cases); index 1% high and 3% (34 cases); dielectric constant κ 3% low and 37% (76 cases); Tauc gap 13% low and 23% (31 cases, and 1 with no value). Over amorphous materials of all sorts, they were 1% high and 2% for 50 bond lengths, and 1% high and 13% for 53 coordination numbers. No formation energy or thermal conductivity was compared.", "properties": {"density": {"bar": "met", "least_change_taken_as_resolved": "12%"}, "Young's modulus": {"bar": "missed, with an error in a change of 21% (23% among films), against a bar of 11% and 64% for predicting no change", "least_change_taken_as_resolved": "26%"}, "refractive index": {"bar": "missed, with an error in a change of 4.1% among films, against a bar of 3.5% and 19% for predicting no change", "least_change_taken_as_resolved": "7%"}, "dielectric constant κ": {"bar": "missed, with an error in a change of 37% (45% among films), against a bar of 15% and 90% for predicting no change", "least_change_taken_as_resolved": "57%"}, "Tauc gap": {"bar": "missed, with an error in a change of 23%, against a bar of 9% and 39% for predicting no change", "least_change_taken_as_resolved": "26%"}, "mean bond length": {"bar": "missed, with an error in a change of 2.7% among films, against a bar of 2% and 22% for predicting no change", "least_change_taken_as_resolved": "4%"}, "mean coordination number": {"bar": "missed, with an error in a change of 13% (15% among films), against a bar of 10% and 69% for predicting no change", "least_change_taken_as_resolved": "17%"}}}, "atoms_in_the_cell": {"Al": 11, "La": 11, "Mg": 6, "O": 61, "Si": 11}, "density_g_per_cm3": 4.121, "youngs_modulus_gpa": 90.587, "mean_coordination": 5.256, "mean_bond_length_angstrom": 2.087, "formation_energy_ev_per_atom": -3.298, "static_dielectric_constant": 11.474, "refractive_index": 1.758, "tauc_gap_ev": 6.08, "bulk_modulus_gpa": 84.259, "shear_modulus_gpa": 34.292, "electronic_dielectric_constant": 3.037, "hse06_gap_between_levels_at_gamma_ev": 5.569, "failures": [], "structure_from_the_learned_potential": {"cubic_cell_side_angstrom": 10.974, "positions_angstrom": {"Al": [[0.691, 6.771, 3.701], [8.315, 7.611, 10.817], [8.973, 7.967, 3.549], [9.244, 2.192, 6.919], [9.676, 6.086, 1.557], [9.989, 4.992, 5.686], [7.541, 10.723, 3.957], [4.107, 0.073, 9.636], [7.427, 5.65, 3.921], [6.826, 4.183, 6.357], [10.633, 8.395, 0.812]], "La": [[0.038, 0.17, 9.892], [1.477, 5.815, 10.951], [10.676, 9.955, 5.538], [8.861, 4.882, 9.246], [4.971, 1.097, 1.702], [1.899, 5.781, 7.085], [1.087, 2.647, 4.609], [6.263, 7.46, 6.261], [4.179, 5.204, 3.679], [5.431, 8.337, 1.777], [10.297, 7.96, 8.365]], "Mg": [[3.278, 8.229, 9.157], [2.445, 10.606, 6.875], [6.969, 4.62, 1.293], [7.156, 10.257, 10.06], [6.242, 1.769, 7.893], [4.918, 10.582, 4.636]], "O": [[3.587, 9.982, 8.396], [0.41, 6.908, 1.954], [10.535, 4.553, 1.112], [7.829, 1.667, 1.718], [6.808, 10.859, 8.139], [5.96, 5.249, 5.106], [8.265, 7.043, 9.099], [10.407, 5.84, 7.195], [1.389, 3.548, 6.897], [8.228, 5.149, 5.637], [1.369, 2.837, 2.127], [6.872, 8.566, 0.059], [5.646, 2.768, 6.285], [5.011, 1.526, 3.952], [10.413, 2.185, 8.295], [8.41, 8.951, 6.974], [5.22, 3.563, 1.517], [6.189, 10.338, 2.895], [2.423, 7.236, 3.742], [10.191, 2.079, 0.494], [6.723, 10.35, 5.556], [7.85, 3.333, 10.767], [10.558, 7.885, 4.438], [3.275, 3.477, 10.723], [4.549, 1.779, 9.033], [9.916, 2.713, 2.973], [10.003, 3.196, 5.736], [8.205, 5.902, 0.498], [8.922, 0.498, 6.64], [4.513, 6.879, 8.501], [3.814, 4.296, 8.375], [0.451, 10.067, 7.979], [5.439, 10.887, 10.748], [5.361, 5.059, 10.342], [9.679, 9.218, 10.4], [3.72, 6.613, 5.798], [7.416, 7.519, 4.362], [1.999, 2.174, 8.911], [3.414, 3.32, 4.947], [4.536, 8.687, 4.638], [0.545, 5.298, 4.709], [2.117, 8.809, 5.921], [9.118, 8.032, 1.682], [10.409, 6.894, 10.71], [3.485, 10.144, 2.135], [0.969, 9.575, 0.904], [6.108, 6.056, 2.554], [9.091, 6.037, 3.231], [7.54, 3.894, 3.119], [6.34, 5.155, 7.834], [1.654, 7.126, 8.944], [3.3, 8.467, 0.159], [3.517, 5.582, 1.273], [8.957, 9.771, 3.82], [2.709, 0.135, 10.784], [7.819, 3.037, 7.509], [8.466, 0.725, 10.227], [3.931, 0.762, 6.062], [7.974, 1.431, 4.251], [0.564, 4.366, 9.272], [1.164, 0.624, 5.532]], "Si": [[8.523, 1.955, 0.246], [8.292, 2.481, 3.114], [10.852, 3.071, 1.657], [3.147, 7.955, 5.03], [3.42, 2.915, 9.2], [5.048, 5.416, 8.76], [7.709, 10.398, 6.878], [2.604, 9.791, 0.824], [0.766, 3.107, 8.294], [4.347, 4.447, 0.525], [4.453, 2.133, 5.352]]}}, "structure_relaxed_by_dft": {"cubic_cell_side_angstrom": 10.947, "positions_angstrom": {"Al": [[0.713, 6.754, 3.678], [8.288, 7.588, 10.771], [8.954, 7.948, 3.541], [9.226, 2.186, 6.892], [9.65, 6.076, 1.551], [9.973, 4.986, 5.641], [7.523, 10.7, 3.95], [4.102, 0.07, 9.607], [7.403, 5.637, 3.916], [6.815, 4.171, 6.346], [10.592, 8.387, 0.806]], "La": [[0.027, 0.173, 9.865], [1.478, 5.825, 10.922], [10.665, 9.927, 5.511], [8.847, 4.85, 9.235], [4.966, 1.092, 1.703], [1.913, 5.754, 7.062], [1.094, 2.644, 4.585], [6.279, 7.435, 6.268], [4.166, 5.185, 3.672], [5.41, 8.311, 1.772], [10.272, 7.924, 8.337]], "Mg": [[3.259, 8.213, 9.123], [2.433, 10.584, 6.863], [6.943, 4.61, 1.287], [7.143, 10.22, 10.049], [6.242, 1.774, 7.903], [4.902, 10.56, 4.637]], "O": [[3.588, 9.956, 8.363], [0.411, 6.901, 1.938], [10.501, 4.554, 1.088], [7.82, 1.652, 1.728], [6.785, 10.827, 8.129], [5.949, 5.229, 5.092], [8.228, 7.002, 9.055], [10.403, 5.842, 7.143], [1.386, 3.528, 6.87], [8.21, 5.139, 5.626], [1.381, 2.854, 2.115], [6.838, 8.525, 0.056], [5.641, 2.761, 6.287], [4.995, 1.526, 3.95], [10.379, 2.179, 8.275], [8.383, 8.916, 6.968], [5.194, 3.554, 1.529], [6.178, 10.308, 2.887], [2.437, 7.223, 3.715], [10.17, 2.084, 0.486], [6.71, 10.32, 5.544], [7.811, 3.325, 10.748], [10.546, 7.862, 4.42], [3.24, 3.477, 10.699], [4.55, 1.777, 9.028], [9.898, 2.719, 2.966], [9.98, 3.191, 5.705], [8.178, 5.887, 0.497], [8.909, 0.489, 6.627], [4.513, 6.875, 8.484], [3.802, 4.285, 8.352], [0.453, 10.039, 7.963], [5.423, 10.847, 10.73], [5.337, 5.046, 10.324], [9.619, 9.195, 10.364], [3.718, 6.583, 5.782], [7.402, 7.505, 4.35], [1.992, 2.145, 8.887], [3.403, 3.325, 4.945], [4.537, 8.672, 4.644], [0.568, 5.276, 4.672], [2.104, 8.768, 5.916], [9.088, 8.012, 1.682], [10.361, 6.885, 10.673], [3.451, 10.131, 2.143], [0.944, 9.567, 0.903], [6.091, 6.052, 2.546], [9.073, 6.018, 3.23], [7.518, 3.894, 3.11], [6.327, 5.135, 7.818], [1.648, 7.099, 8.916], [3.267, 8.438, 0.157], [3.495, 5.586, 1.278], [8.943, 9.751, 3.811], [2.692, 0.131, 10.74], [7.813, 3.035, 7.5], [8.445, 0.721, 10.198], [3.914, 0.768, 6.068], [7.945, 1.437, 4.265], [0.574, 4.357, 9.247], [1.165, 0.614, 5.494]], "Si": [[8.5, 1.946, 0.25], [8.272, 2.48, 3.12], [10.831, 3.078, 1.645], [3.151, 7.931, 5.019], [3.407, 2.902, 9.181], [5.035, 5.404, 8.737], [7.69, 10.372, 6.868], [2.583, 9.771, 0.825], [0.769, 3.09, 8.272], [4.319, 4.436, 0.533], [4.444, 2.134, 5.355]]}}, "run_times": ["melt and quench on the learned potential PET-MAD-S 1.6 (with VASP's single points, to correct its pressure), 6 runs (97 to 100 atoms): 6,671 to 7,805 s each on 4 vCPUs (AMD EPYC).", "r²SCAN+rVV10 relaxation in VASP, 6 runs (97 to 100 atoms): 335 to 1,725 s each on 16 vCPUs (AMD EPYC, Intel Xeon).", "r²SCAN response to a field in VASP, 4 runs (100 atoms): 1,223 to 2,153 s each on 16 vCPUs (AMD EPYC, Intel Xeon).", "r²SCAN+rVV10 force constants in VASP, 4 runs (100 atoms): 841 to 1,372 s each on 16 vCPUs (AMD EPYC).", "r²SCAN+rVV10 elastic constants in VASP, 6 runs (97 to 100 atoms): 1,210 to 2,910 s each on 16 vCPUs (AMD EPYC, Intel Xeon).", "HSE06 levels in VASP, 4 runs (100 atoms): 226 to 365 s each on 16 vCPUs (AMD EPYC).", "r²SCAN optical spectrum in VASP, 4 runs (100 atoms): 567 to 1,029 s each on 16 vCPUs (AMD EPYC)."]}